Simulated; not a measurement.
{"formula": "MgGeO3", "space_group": "C2/c", "property": "point defect", "of": {"defect": "Ge vacancy"}, "method": {"name": "HSE06 supercell at one k-point, with the atoms held where r²SCAN left them after a search in PBEsol, and corrected for its size", "program": "VASP 6.6.1, with our DFT code for the band gap and the permittivities, and pydefect 0.10.1 for the correction", "known_error": "This sort of defect wasn't checked systematically, but donors' levels deeper than 0.1 eV were 0.3 eV from measured ones on average, and anion vacancies' 0.5 eV."}, "notes": ["Charges from +2 to −4 were calculated, in a supercell of 80 atoms whose images lie 10.0 Å apart. There, at one mean-value k-point, away from Γ, VASP relaxed 70 defect structures with PBEsol, and then, with r²SCAN, the best at each charge that the defect held. A relaxation stops, often at its first step in the second functional, once it is predicted to gain under 4 meV more in the first or 8 meV in the second, and that gain is counted. One that runs out of steps may have up to 50 meV left. The size correction (after Kumagai and Oba) uses a static permittivity of 7.5 to 9.0 by axis.", "Each charge's spin was chosen at a k-point that splits degenerate levels, and in PBEsol unless another came close there, so a higher one may be the true one. Only the nearest neighbours are listed, so longer bonds may be left out.", "The remaining notes are on the crystal's structure and ground state.", "The gap in r²SCAN is typically 20 to 30% too narrow, by our tests."], "caution": "Some of these results are doubtful; see the notes after them.", "values": {"host_band_gap_eV": 4.59, "stable_charges": null, "transition_levels": [{"charges": "+2/+1", "above_valence_band_eV": 0.95, "below_conduction_band_eV": 3.64}, {"charges": "+1/0", "above_valence_band_eV": 1.23, "below_conduction_band_eV": 3.36}, {"charges": "0/-1", "above_valence_band_eV": 2.49, "below_conduction_band_eV": 2.1}, {"charges": "-1/-3", "above_valence_band_eV": null, "below_conduction_band_eV": null}, {"charges": "-3/-4", "above_valence_band_eV": 3.82, "below_conduction_band_eV": 0.77}]}, "structure": {"cell": {"a": 9.604, "b": 8.931, "c": 5.163, "beta": 100.84}, "sites": [["Mg", "4e", 0, 0.0926, 0.25], ["Mg", "4e", 0, 0.7305, 0.25], ["Ge", "8f", 0.1997, 0.4052, 0.29], ["O", "8f", 0.116, 0.0904, 0.6309], ["O", "8f", 0.1172, 0.2566, 0.1182], ["O", "8f", 0.1389, 0.4302, 0.5981]], "relaxed_in": "r²SCAN", "starting_structure": "a measured one from the Crystallography Open Database"}, "ground_state": {"method": "r²SCAN", "program": "our DFT code", "energy_above_hull_meV_per_atom": 0, "magnetic_order": "none"}, "notes_on_the_results": {"notes": ["VASP then ran HSE06 on seven of the defect's structures and on the perfect cell, with the atoms held. Those are the states that were stable in r²SCAN or might become so, and the hybrid hasn't tested any other charge. The valence-band top is the perfect cell's highest level, moved by r²SCAN's step from its k-point to the true top, and the gap of 4.6 eV is HSE06's by our DFT code.", "At a charge of −2 its lowest structure was run only without spin, between two states that have spin. So a lower state there may have been missed, and the level that skips it isn't settled.", "A hybrid can put a charge's structures and spins in another order than r²SCAN does, and tends to favour bonds between anions. So any other one that r²SCAN had relaxed was to be repeated too, if by r²SCAN's differences of energy it would come within 0.2 eV of being stable in HSE06, or within 0.8 eV where it has more such bonds than r²SCAN's choice. That added three runs, at a charge of +1, 0 and −2. For the charge of −2, a state with one more such bond and no unpaired electron lies 0.27 eV below the first one that HSE06 ran, and takes its place. r²SCAN had put it about as low as its own choice.", "As the Fermi level rises through the gap, the defect's charge seems to go from +2 to +1, then 0, then −1, then −3, then −4. (+2/+1) lies 0.95 eV above the valence-band top and 3.64 eV below the conduction-band bottom. (+1/0) lies 1.23 eV above the valence-band top and 3.36 eV below the conduction-band bottom. (0/−1) lies 2.49 eV above the valence-band top and 2.10 eV below the conduction-band bottom. (−1/−3) isn't settled, and came out 3.27 eV above the valence-band top and 1.32 eV below the conduction-band bottom. It takes more than one electron at once (negative U), and there the charge −2 lies 0.21 eV higher. (−3/−4) lies 3.82 eV above the valence-band top and 0.77 eV below the conduction-band bottom.", "Counting from the valence-band top, the study from r²SCAN's energies, in the same gap, has (+2/+1) at 0.59 eV; (+1/0) at 1.11 eV; (0/−1) at 2.63 eV; (−1/−3) at 3.16 eV; (−3/−4) at 3.78 eV.", "At a charge of −4, one Ge atom nearby moves 1.8 Å, to lie between two empty sites, and then has 6 O at 1.88 to 2.02 Å. At a charge of −3, with one unpaired electron and 86% of the atoms' spin on one O, one Ge atom nearby moves 1.6 Å, to lie between two empty sites, and then has 6 O at 1.82 to 2.11 Å. At a charge of −1, with one unpaired electron and 65% of the atoms' spin on one O, one O atom nearby moves 1.9 Å, into the empty site, and then has 1 O at 1.40 Å. At a charge of 0, with two unpaired electrons and 54% of the atoms' spin on one O, one O atom nearby moves 1.9 Å, into the empty site, and then has 1 O at 1.31 Å. At a charge of +1, with one unpaired electron and 79% of the atoms' spin on two O, one O atom nearby moves 2.0 Å, into the empty site, and then has 2 O at 1.39 to 1.48 Å. At a charge of +2, one O atom nearby moves 1.9 Å, into the empty site, and then has 2 O at 1.39 to 1.46 Å, while one other O atom moves 1.5 Å, and 4 atoms have between them formed 3 O–O bonds of 1.39 to 1.51 Å.", "At a charge of 0, HSE06 leaves a force of 1.4 eV/Å, net of any in the perfect cell, on an atom, so that state might gain up to some tenths of an eV by relaxing.", "At a charge of −1 at least one starting structure didn't settle, or rearranged the whole cell, and is left out. At a charge of −2 or above, the vacancy's holes can bond the anions around it in many ways. So further starting structures brought those anions together, or moved one towards the empty site. The most promising new structures, if any, were also relaxed in r²SCAN, and count where it finds them clearly lower. A still lower one isn't ruled out.", "The study in r²SCAN has these doubts, which the hybrid hasn't tested. With the Fermi level at the conduction-band bottom, Mg on Ge's site and a distant vacancy of Mg together cost 2.4 eV less, so there this vacancy may turn into such a pair.", "In the study in r²SCAN, the last hole at a charge of +2 is bound hardly more deeply, if at all, than one that traps itself in the perfect crystal, which gains 0.70 eV with its self-interaction avoided. So it may belong or pass to the host, and that charge may not be stable. HSE06 often makes so wide a gap too narrow, by a few tenths of an eV or, in the widest, by over 2 eV, so levels may lie further from one edge or both than is given, and one just inside the true gap may be missed.", "Separate calculations, on this crystal or similar ones, suggest that, at a charge of −4, the vacancy may have a lower structure than this search found, in which an atom of another element has left its own site for the empty one. So a level may be off by some tenths of an eV. The values and notes are for the structures that were found, which may persist behind a barrier that wasn't calculated."]}, "run_times": {"this_property": ["Our DFT code, r²SCAN single point (20 atoms, 48 k-points): 9 s on 4 vCPUs (AMD EPYC).", "Our DFT code, HSE06 single point with band energies (20 atoms, 30 k-points, bands at 1 k-point): 48 s on 16 vCPUs (AMD EPYC).", "Our DFT code, r²SCAN single point with band energies (20 atoms, 90 k-points, bands at 4 k-points): 15 s on 4 vCPUs (AMD EPYC).", "Our DFT code, r²SCAN DFPT Γ-point phonons, permittivity and Born charges with their ground state (20 atoms, 48 k-points, further k-points of its own for the field's response): 42 s on 16 vCPUs (AMD EPYC).", "pydefect, finite-size charge corrections, 67 runs: 2 to 3 s each on 4 vCPUs, summing to 2.4 min.", "Its runs, timed or not, include those on the perfect crystal, and the semilocal search for the defect's structures."]}}